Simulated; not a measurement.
{"formula": "La2PdAuGe2", "space_group": "P-6m2", "property": "relaxed structure and formation energy", "method": {"name": "r²SCAN", "program": "our DFT code", "known_error": "On alloys and other crystals with few anions or none in our tests, it missed measured formation enthalpies by 0.05 eV per atom and volumes by 1.5% on average. Its competing phases and elements may have used any of our builds. Put on one zero, their energies agreed within 0.13 meV per atom in nine of ten, but about one magnetic run in fifty ended in another state."}, "notes": ["A learned potential took the relaxation's first steps, and DFT finished it. No distortion of lower symmetry was looked for, except any that an order of spins or orbitals brings, so the crystal may be unstable against one.", "The values with spin–orbit coupling rest on a further run, with no atom moved. All the others leave it out. In our tests on six compounds, our DFT code and VASP differed by 0.01 eV per atom on average in the coupling's effect on the formation energy.", "The hull is built from a list of measured and predicted phases of these elements, in the same method. Most of those were relaxed by a learned potential and then loosely by DFT, which in a few left the potential's cell as it was.", "In our tests the cohesive energies of 22 transition metals missed by 0.4 eV per atom on average, and a compound carries its elements' errors in proportion.", "The states at the Fermi level are averaged over about 0.1 eV.", "A label such as Ge1 counts that element's sites, in the structure's order.", "The formation energy is relative to double hcp La, fcc Pd (ferromagnetic in r²SCAN, unlike the real metal; the moments lower that metal by about 10 meV per Pd atom), fcc Au and diamond Ge.", "Our list of phases has no other structure of this formula, so none was compared."], "structure": {"cell": {"a": 4.399, "c": 8.474}, "sites": [["La", "2g", 0, 0, 0.2417], ["Pd", "1c", "1/3", "2/3", 0], ["Au", "1f", "2/3", "1/3", 0.5], ["Ge", "1d", "1/3", "2/3", 0.5], ["Ge", "1e", "2/3", "1/3", 0]], "relaxed_in": "r²SCAN", "before_relaxation": {"source": "a calculated one from the Open Quantum Materials Database", "space_group": "P-6m2", "cell": {"a": 4.438, "c": 8.382}, "sites": [["La", "2g", 0, 0, 0.2417], ["Pd", "1c", "1/3", "2/3", 0], ["Au", "1f", "2/3", "1/3", 0.5], ["Ge", "1d", "1/3", "2/3", 0.5], ["Ge", "1e", "2/3", "1/3", 0]]}}, "values": {"formation_energy_eV_per_atom": -0.991, "energy_above_hull_meV_per_atom": 7, "cohesive_energy_eV_per_atom": 4.85, "band_gap_eV": 0.0, "states_at_fermi_level_per_eV_per_atom": 0.34, "unenhanced_sommerfeld_coefficient_mJ_per_K2_per_mol_of_atoms": 0.8, "density_g_per_cm3": 8.49, "volume_Å3_per_atom": 23.67, "magnetic_order": "none", "formation_energy_with_spin_orbit_eV_per_atom": -1.002, "band_gap_with_spin_orbit_eV": 0.0, "states_at_fermi_level_with_spin_orbit_per_eV_per_atom": 0.37, "dimensions_of_bonding": 3, "is_polar": false, "nearest_neighbours_Å": {"Au–Ge": 2.54, "Pd–Ge": 2.54, "La–Pd": 3.26}, "neighbours": {"La": "3 Pd at 3.26 Å, 6 Ge (3 at 3.26 and 3 at 3.35 Å) and 3 Au at 3.35 Å", "Pd": "3 Ge at 2.54 Å and 6 La at 3.26 Å", "Au": "3 Ge at 2.54 Å and 6 La at 3.35 Å", "Ge1": "3 Au at 2.54 Å and 6 La at 3.35 Å", "Ge2": "3 Pd at 2.54 Å and 6 La at 3.26 Å"}, "lowest_mixture_of_other_formulas": [{"formula": "LaAuGe", "space_group": "P6_3mc", "share_of_atoms": 0.5, "formation_energy_eV_per_atom": -0.977, "structure_is_from": "the Materials Project"}, {"formula": "LaPdGe", "space_group": "Pnma", "share_of_atoms": 0.5, "formation_energy_eV_per_atom": -1.019, "structure_is_by_analogy": true}], "energy_above_that_mixture_meV_per_atom": 7}, "notes_on_the_results": {"notes": ["No lower state came from starting with parallel spins."]}, "run_times": {"relaxation_and_ground_state": ["The learned potential PET-MAD, first guess at the structure, which DFT may not use (6 atoms): 14 s on 4 vCPUs (AMD EPYC).", "Our DFT code, r²SCAN single point, 5 runs (6 atoms): from 8 s (320 k-points, spin-polarised, light settings) to 17 s (726 k-points) on 4 vCPUs (AMD EPYC), summing to 54 s.", "Our DFT code, r²SCAN relaxation (6 atoms, 405 k-points, 5 steps): 24 s on 4 vCPUs (AMD EPYC).", "Our DFT code, r²SCAN single point with band energies (6 atoms, 405 k-points, bands at 147 k-points): 24 s on 4 vCPUs (AMD EPYC).", "Our DFT code, r²SCAN single point with density of states (6 atoms, 196 k-points, 1,568-point k-mesh for the density of states): 22 s on 4 vCPUs (AMD EPYC).", "Our DFT code, r²SCAN+SOC single point with density of states (6 atoms, 196 k-points, 1,568-point k-mesh for the density of states): 21 s on 16 vCPUs (AMD EPYC).", "Together these used 15 vCPU-minutes."]}}